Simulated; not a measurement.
{"formula": "Rh4Ge3P", "space_group": "Pm", "property": "electric field gradients and quadrupole couplings", "method": {"name": "r²SCAN", "program": "dft", "known_error": "In our tests on 74 crystals, 83 quadrupole couplings of various elements lay typically 10% from the measured ones, and within 25% four times in five, though small ones can be far off."}, "notes": ["The gradients are for atoms at rest. Vzz is the tensor's principal value of largest size. A coupling is the size of eQVzz/h, for the isotope's tabulated quadrupole moment Q (Stone, IAEA, INDC(NDS)-0833, 2021). A site's number counts its element's sites in the structure's order."], "caution": "Some of these results are doubtful; see the notes after them.", "structure": {"cell": {"a": 5.566, "b": 3.391, "c": 6.27, "beta": 90.27}, "sites": [["Rh", "1a", 0, 0, 0], ["Rh", "1a", 0.4846, 0, 0.0809], ["Rh", "1b", 0.0033, 0.5, 0.6104], ["Rh", "1b", 0.4928, 0.5, 0.5053], ["Ge", "1a", 0.1813, 0, 0.3708], ["Ge", "1a", 0.6912, 0, 0.7239], ["Ge", "1b", 0.8064, 0.5, 0.23], ["P", "1b", 0.3072, 0.5, 0.8703]], "relaxed_in": "r²SCAN", "starting_structure": "a guess, made by putting other elements into another crystal's structure, and relaxing or resizing it with learned potentials"}, "values": {"sites": {"Rh1": {"Vzz_1e21_V_per_m2": -5.15, "asymmetry": 0.98}, "Rh2": {"Vzz_1e21_V_per_m2": 7.81, "asymmetry": 0.34}, "Rh3": {"Vzz_1e21_V_per_m2": -4.92, "asymmetry": 0.74}, "Rh4": {"Vzz_1e21_V_per_m2": 4.46, "asymmetry": 0.35}, "Ge1": {"Vzz_1e21_V_per_m2": -7.25, "asymmetry": 0.09, "Vzz_axis": "at 44° to its shortest bond (to Rh)", "isotope": "73Ge", "quadrupole_coupling_size_MHz": 34.4, "highest_NQR_line_MHz": 5.73}, "Ge2": {"Vzz_1e21_V_per_m2": -9.41, "asymmetry": 0.39, "Vzz_axis": "at 15° to its shortest bond (to Rh)", "isotope": "73Ge", "quadrupole_coupling_size_MHz": 44.6, "highest_NQR_line_MHz": 7.34}, "Ge3": {"Vzz_1e21_V_per_m2": -9.2, "asymmetry": 0.18, "Vzz_axis": "at 12° to its shortest bond (to Rh)", "isotope": "73Ge", "quadrupole_coupling_size_MHz": 43.6, "highest_NQR_line_MHz": 7.25}, "P": {"Vzz_1e21_V_per_m2": -4.24, "asymmetry": 0.46}}}, "ground_state": {"method": "r²SCAN", "program": "dft", "energy_above_hull_meV_per_atom": 15, "magnetic_order": "none"}, "notes_on_the_results": {"notes": ["By Löwdin's projections, Ge1's p orbital along the axis of Vzz holds 0.98 electrons, and the two across it 0.86 each on average; Ge2's p orbital along the axis of Vzz holds 0.98 electrons, and the two across it 0.85 each on average; Ge3's p orbital along the axis of Vzz holds 0.99 electrons, and the two across it 0.87 each on average. These counts move charge from anions to cations, so they compare only between sites with like neighbours, and to about 0.03 electron. In our tests an imbalance of under 0.2 electron followed the gradient poorly.", "At Rh1, Rh2, Rh3, Rh4 and P, a coarser mesh of k-points may change the gradient by up to a quarter, or by 0.04 × 10²¹ V/m² where it is small.", "Where the asymmetry is near 1, Vzz's sign and axis say little.", "The remaining notes are on the crystal's structure and ground state.", "The crystal lies 15 meV per atom above another structure of this formula, one from our own calculations in space group Pmc2_1."]}, "run_times": {"this_property": ["r²SCAN single point with electric field gradients, 2 runs (8 atoms): 33 s (1,456 k-points) and 66 s (3,366 k-points) on 16 vCPUs (AMD EPYC).", "r²SCAN single point (8 atoms, 720 k-points): 29 s on 16 vCPUs (AMD EPYC).", "Together these used 34 vCPU-minutes."]}}